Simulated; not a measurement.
{"formula": "PBr7", "space_group": "Pnma", "property": "effective masses", "method": {"name": "r²SCAN+rVV10 without spin–orbit coupling or phonons, as the bare bands' conductivity masses, averaged over each edge's carriers at 300 K", "program": "The DFT code and BoltzTraP2 26.3.1", "known_error": "We have no test on bands as narrow as its holes', whose masses depend strongly on the functional, and whose real carriers often hop as small polarons, while in our tests the electrons' masses of 12 semiconductors were 8% off HSE06's."}, "notes": ["A carrier's mass is the harmonic mean over directions.", "The distance to the next band is the least at one k-point, among the states within 0.1 eV of the edge.", "The remaining notes are on the crystal's structure and ground state.", "The gap of a halide in r²SCAN+rVV10 is typically 25 to 35% too narrow, by our tests."], "structure": {"cell": {"a": 9.432, "b": 7.595, "c": 14.328}, "sites": [["P", "4c", 0.1124, 0.25, 0.153], ["Br", "4c", 0.0708, 0.25, 0.3017], ["Br", "4c", 0.065, 0.25, 0.5232], ["Br", "4c", 0.0848, 0.25, 0.7985], ["Br", "4c", 0.3121, 0.25, 0.8766], ["Br", "4c", 0.4137, 0.25, 0.4223], ["Br", "8d", 0.2369, 0.0226, 0.1133]], "relaxed_in": "r²SCAN+rVV10", "starting_structure": "a measured one from the Crystallography Open Database"}, "values": {"electron_mass_mₑ": 1.4, "electron_masses_by_direction_mₑ": {"along c": 0.96, "along b": 1.1, "along a": 3.3}, "electron_density_of_states_mass_mₑ": 1.5, "effective_density_of_conduction_states_at_300_K_per_cm3": 4.8e+19, "conduction_bottom_at": "Γ", "distance_to_the_next_conduction_band_eV": 0.08, "hole_mass_mₑ": 7.5, "hole_masses_by_direction_mₑ": {"along b": 5.5, "along c": 8.1, "along a": 10}, "hole_density_of_states_mass_mₑ": 8.3, "effective_density_of_valence_states_at_300_K_per_cm3": 6e+20, "valence_top_at": "Γ", "distance_to_the_next_valence_band_eV": 0.0}, "ground_state": {"method": "r²SCAN+rVV10", "program": "dft", "energy_above_hull_meV_per_atom": 0, "magnetic_order": "none"}, "notes_on_the_results": {"notes": ["The remaining notes are on the crystal's structure and ground state.", "Its volume ends 6% smaller than in the measured structure from which it began. The calculation leaves out thermal and zero-point expansion."]}, "run_times": {"this_property": ["r²SCAN+rVV10 single point with band energies, 7 runs (32 atoms, 12 k-points): from 9 s (bands at 1 k-point) to 2.1 min (bands at 320 k-points) on 16 vCPUs (AMD EPYC), summing to 6.7 min.", "BoltzTraP2, band interpolation and Boltzmann transport (32 atoms, 14 bands, 387 irreducible k-points): 6 s on 4 vCPUs (Intel Xeon).", "Together these used 1.8 vCPU-hours."]}}